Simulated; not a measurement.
{"formula": "Ti4TaC4", "space_group": "I4/m", "property": "orbital make-up of the electronic states", "method": {"name": "r²SCAN, with Löwdin's projections of the states", "program": "our DFT code", "known_error": "In our tests on 61 crystals, our DFT code and VASP agreed within 0.05 eV on a centre and 1 point on a share nine times in ten, but another choice of orbitals often changes a share by 10 to 60% of itself, and typically moves a centre by 0.1 eV, or by 0.3 for an early metal's d and 0.7 for a metal's p."}, "notes": ["Our DFT code projects the states on free atoms' orbitals, made orthogonal by Löwdin's method, and our own script averages over energy, so counts and shares are approximate.", "A shell's centre is the mean energy of the middle 80% of its filled states, over all its element's atoms, and its marks are the means around their 10% and 90% points. Its count includes its share of the bonds, so a formally empty shell has one too.", "Energies are from the Fermi level, and states are counted down to −17 eV. A shell may have gaps between its marks, so its centre is a mean and needn't be a level. Weight in a distant band can pull a mark far out, and the centre too.", "Densities of states are of both spins, and are converged to about 5%, except beside narrow peaks and in dips. Those at the Fermi level are averaged over about 0.1 eV, so beside a steep edge they take in its tail.", "The rest of the states lies in shells that aren't named, such as most elements' outer s, or in no orbital, as between the atoms. Most metals' empty p shells aren't projected on, so their neighbours' counts and shares take in part of that weight.", "These states are calculated without spin–orbit coupling, which would split Ta 5d."], "structure": {"cell": {"a": 6.916, "c": 4.305}, "sites": [["Ti", "8h", 0.1852, 0.3892, 0], ["Ta", "2a", 0, 0, 0], ["C", "8h", 0.0985, 0.7017, 0]], "relaxed_in": "r²SCAN", "starting_structure": "a calculated one from the Alexandria database"}, "values": {"filled_shells": {"Ti 3d": {"electrons_per_atom": 2.8, "centre_eV": -2.93, "lower_mark_eV": null, "upper_mark_eV": -0.6}, "Ta 5d": {"electrons_per_atom": 3.8, "centre_eV": null, "lower_mark_eV": null, "upper_mark_eV": -0.6}, "C 2p": {"electrons_per_atom": 3.4, "centre_eV": -3.52, "lower_mark_eV": -5.3, "upper_mark_eV": -2.0}}, "states_at_the_fermi_level_per_eV_per_atom": 0.43, "mean_states_per_eV_per_atom_in_ranges_from_the_fermi_level": {"−1.5 to 0 eV": 0.31, "−0.3 to 0 eV": 0.38, "0 to 0.3 eV": 0.37, "0 to 1.5 eV": 0.4}, "shares_at_the_fermi_level_percent": {"Ti 3d": 61, "Ta 5d": 25, "C 2p": 11, "the rest": 3}, "states_at_the_fermi_level_per_eV_per_atom_of_its_element": {"Ti 3d": 0.58, "Ta 5d": 0.97, "C 2p": 0.11}}, "ground_state": {"method": "r²SCAN", "program": "our DFT code", "energy_above_hull_meV_per_atom": 55, "magnetic_order": "none"}, "notes_on_the_results": {"notes": ["Part of Ta 5d lies far down, among the s bands, which pull its lower mark down to −8.8 eV, and can pull its centre too, which comes out at −3.24 eV, so neither is given as a value.", "Part of Ti 3d lies far down, among the s bands, which pull its lower mark down to −7.7 eV, so that isn't given as a value.", "Within 1.5 eV of the Fermi level the density of states, per eV and atom and averaged over about 0.1 eV, is highest (0.54) at +0.65 eV. Within 1.5 eV of the Fermi level it is lowest (0.21) at −0.45 eV."]}, "run_times": {"this_property": ["Our DFT code, r²SCAN single point with density of states (9 atoms, 10×10×10 k-mesh, 18×18×18 k-mesh for the density of states): 28 s on 16 vCPUs (AMD EPYC)."]}}